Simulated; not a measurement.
{"formula": "Zr6RuBi2", "space_group": "P-62m", "property": "orbital make-up of the electronic states", "method": {"name": "r²SCAN, with Löwdin's projections of the states", "program": "our DFT code", "known_error": "In our tests on 61 crystals, our DFT code and VASP agreed within 0.05 eV on a centre and 1 point on a share nine times in ten, but another choice of orbitals often changes a share by 10 to 60% of itself, and typically moves a centre by 0.1 eV, or by 0.3 for an early metal's d and 0.7 for a metal's p."}, "notes": ["Our DFT code projects the states on free atoms' orbitals, made orthogonal by Löwdin's method, and our own script averages over energy, so counts and shares are approximate.", "A shell's centre is the mean energy of the middle 80% of its filled states, over all its element's atoms, and its marks are the means around their 10% and 90% points. Its count includes its share of the bonds, so a formally empty shell has one too.", "Energies are from the Fermi level, and states are counted down to −12 eV, or −17 for Zr 4d, Bi 6s and Bi 6p. A shell may have gaps between its marks, so its centre is a mean and needn't be a level. Weight in a distant band can pull a mark far out, and the centre too.", "Densities of states are of both spins, and are converged to about 5%, except beside narrow peaks and in dips. Those at the Fermi level are averaged over about 0.1 eV, so beside a steep edge they take in its tail.", "The rest of the states lies in shells that aren't named, such as most elements' outer s, or in no orbital, as between the atoms. Most metals' empty p shells aren't projected on, so their neighbours' counts and shares take in part of that weight.", "These states are calculated without spin–orbit coupling, which would split Bi 6p."], "values": {"filled_shells": {"Zr 4d": {"electrons_per_atom": 3.1, "centre_eV": -1.69, "lower_mark_eV": -4.0, "upper_mark_eV": -0.3}, "Ru 4d": {"electrons_per_atom": 7.3, "centre_eV": -2.6, "lower_mark_eV": -3.4, "upper_mark_eV": -1.1}, "Bi 6s": {"electrons_per_atom": 1.6, "centre_eV": -11.74, "lower_mark_eV": -12.3, "upper_mark_eV": -9.7}, "Bi 6p": {"electrons_per_atom": 3.6, "centre_eV": -3.52, "lower_mark_eV": -5.0, "upper_mark_eV": -1.4}}, "states_at_the_fermi_level_per_eV_per_atom": 0.9, "mean_states_per_eV_per_atom_in_ranges_from_the_fermi_level": {"−1.5 to 0 eV": 1.0, "−0.3 to 0 eV": 0.98, "0 to 0.3 eV": 0.7, "0 to 1.5 eV": 0.75}, "shares_at_the_fermi_level_percent": {"Zr 4d": 76, "Ru 4d": 10, "Bi 6p": 2, "the rest": 12}, "states_at_the_fermi_level_per_eV_per_atom_of_its_element": {"Zr 4d": 1.03, "Ru 4d": 0.81, "Bi 6s": 0.007, "Bi 6p": 0.079}}, "structure": {"cell": {"a": 7.986, "c": 3.68}, "sites": [["Zr", "3f", 0.3968, 0, 0], ["Zr", "3g", 0.7575, 0, 0.5], ["Ru", "1a", 0, 0, 0], ["Bi", "2d", "1/3", "2/3", 0.5]], "relaxed_in": "r²SCAN", "starting_structure": "a calculated one, made by putting other elements into a structure from the Materials Project or the Crystallography Open Database and relaxing it with the learned potential PET-OMat"}, "ground_state": {"method": "r²SCAN", "program": "our DFT code", "energy_above_hull_meV_per_atom": 0, "magnetic_order": "none"}, "notes_on_the_results": {"notes": ["Within 1.5 eV of the Fermi level the density of states, per eV and atom and averaged over about 0.1 eV, is highest (1.35) at −1.00 eV. It stays above half of that from −1.53 to +0.18 eV, which reaches beyond those 1.5 eV. Within 1.5 eV of the Fermi level it is lowest (0.55) at +0.80 eV."]}, "run_times": {"this_property": ["Our DFT code, r²SCAN single point with density of states (9 atoms, 250 k-points, 1,800-point k-mesh for the density of states): 26 s on 16 vCPUs (AMD EPYC)."]}}